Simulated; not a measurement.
{"material": "amorphous Hf₄₇Al₂₅Zr₁₆Ta₁₂ oxide", "family": "amorphous high-κ oxides", "design": {"base": "Hf", "second": "Zr", "second_percent": 16, "third": "Al", "third_percent": 25, "fourth": "Ta", "fourth_percent": 12, "nitrogen": 0}, "nominal_atomic_percent": {"Al": 8.52, "Hf": 16.01, "O": 65.93, "Ta": 4.09, "Zr": 5.45}, "method": "One cell of this glass, which learned potentials quenched from the melt and DFT then relaxed. One cell's values scatter about the glass's. Springs kept the hot anions from pairing. So fast a quench leaves more disorder than a real glass has, and the composition may really crystallise or unmix. VASP then calculated the cells in r²SCAN+rVV10 at one k-point, without spin. A cell counts as relaxed if no force is over 0.15 eV/Å. A learned potential proposes how the ions follow a strain or a field, and directions in which it slides are pinned. That can leave one cell's modulus a fifth too high. The moduli are Voigt's averages, an upper bound. Neighbours are counted within 1.32 times the cation's usual distance to its three nearest anions, and their means are over the cations. The mean bond length averages each kind of bond's median. The formation energy is from the elements' crystals and molecules, whose runs had their own cutoff and k-meshes, with no correction. The electrons' responses are plain r²SCAN's. The spectrum is of independent electrons on a finer mesh, with the empty bands raised by HSE06's shift. Tauc's line is fitted where α is 30,000 to 200,000 per cm, and no gap is given where it ends well below the cells' lowest transitions. The index is at 633 nm, from ε∞ in a finite field, with that spectrum's dispersion.", "check_against_measurements": {"summary": "Against measurements on dense films and bulk glasses of oxides and oxynitrides, this method's mean error, and its root-mean-square error in a change, were: density 1% low and 5% (45 cases); Young's modulus 18% low and 21% (29 cases); index 1% high and 3% (34 cases); dielectric constant κ 3% low and 37% (76 cases); Tauc gap 13% low and 23% (31 cases, and 1 with no value). Over amorphous materials of all sorts, they were 1% high and 2% for 50 bond lengths, and 1% high and 13% for 53 coordination numbers. No formation energy or thermal conductivity was compared.", "properties": {"density": {"bar": "met", "least_change_taken_as_resolved": "12%"}, "Young's modulus": {"bar": "missed, with an error in a change of 21% (23% among films), against a bar of 11% and 64% for predicting no change", "least_change_taken_as_resolved": "26%"}, "refractive index": {"bar": "missed, with an error in a change of 4.1% among films, against a bar of 3.5% and 19% for predicting no change", "least_change_taken_as_resolved": "7%"}, "dielectric constant κ": {"bar": "missed, with an error in a change of 37% (45% among films), against a bar of 15% and 90% for predicting no change", "least_change_taken_as_resolved": "57%"}, "Tauc gap": {"bar": "missed, with an error in a change of 23%, against a bar of 9% and 39% for predicting no change", "least_change_taken_as_resolved": "26%"}, "mean bond length": {"bar": "missed, with an error in a change of 2.7% among films, against a bar of 2% and 22% for predicting no change", "least_change_taken_as_resolved": "4%"}, "mean coordination number": {"bar": "missed, with an error in a change of 13% (15% among films), against a bar of 10% and 69% for predicting no change", "least_change_taken_as_resolved": "17%"}}}, "atoms_in_the_cell": {"Al": 8, "Hf": 16, "O": 66, "Ta": 4, "Zr": 6}, "density_g_per_cm3": 7.553, "youngs_modulus_gpa": 145.1, "mean_coordination": 6.0, "mean_bond_length_angstrom": 2.045, "formation_energy_ev_per_atom": -3.511, "static_dielectric_constant": 17.926, "refractive_index": 2.058, "tauc_gap_ev": 5.131, "bulk_modulus_gpa": 129.997, "shear_modulus_gpa": 55.214, "electronic_dielectric_constant": 4.108, "hse06_gap_between_levels_at_gamma_ev": 4.839, "failures": [], "structure_from_the_learned_potential": {"cubic_cell_side_angstrom": 10.607, "positions_angstrom": {"Al": [[6.04, 5.215, 2.577], [9.433, 8.981, 1.698], [5.575, 8.488, 0.576], [1.024, 10.355, 3.437], [5.082, 9.934, 3.443], [4.18, 7.434, 3.53], [0.842, 10.558, 8.704], [9.565, 1.221, 1.398]], "Hf": [[2.106, 9.234, 0.586], [8.331, 0.124, 4.087], [0.542, 6.907, 9.191], [10.057, 8.964, 6.446], [4.877, 1.896, 7.017], [9.679, 3.74, 8.968], [2.938, 9.636, 6.084], [8.749, 5.955, 1.191], [6.217, 5.264, 5.649], [0.576, 7.366, 3.742], [4.92, 0.678, 0.245], [7.499, 7.684, 3.777], [8.188, 3.359, 3.712], [8.335, 1.258, 7.143], [2.611, 2.333, 9.319], [6.739, 6.02, 8.678]], "O": [[1.209, 9.107, 4.695], [3.364, 3.158, 4.046], [7.026, 6.651, 1.954], [0.083, 5.562, 0.188], [5.58, 6.44, 3.895], [5.374, 6.961, 10.293], [6.754, 7.439, 5.749], [9.204, 2.786, 0.296], [8.231, 9.729, 7.126], [6.444, 9.85, 4.588], [4.323, 8.935, 7.222], [5.125, 5.838, 7.524], [9.333, 10.345, 0.476], [10.394, 5.329, 7.995], [9.751, 2.896, 7.176], [0.826, 8.875, 9.716], [6.392, 0.608, 7.313], [1.502, 1.258, 4.251], [3.336, 3.146, 7.586], [6.976, 7.993, 8.507], [4.694, 0.737, 2.484], [1.98, 4.125, 2.21], [1.394, 1.491, 7.759], [9.685, 0.3, 8.602], [5.795, 3.467, 6.413], [3.74, 0.771, 5.848], [9.694, 7.951, 8.209], [1.947, 0.429, 10.021], [10.497, 7.074, 5.739], [4.464, 1.357, 9.014], [2.624, 7.1, 0.325], [6.578, 9.752, 10.481], [3.484, 2.196, 0.653], [7.764, 1.805, 5.169], [2.28, 10.49, 2.221], [4.078, 9.43, 0.203], [0.579, 5.41, 4.088], [7.81, 9.29, 2.531], [3.917, 8.943, 4.419], [2.586, 6.703, 3.393], [3.101, 4.567, 9.588], [8.344, 1.673, 2.635], [8.983, 7.819, 0.249], [7.799, 5.29, 7.118], [8.259, 5.119, 9.882], [8.97, 8.835, 4.727], [9.373, 7.2, 2.77], [10.01, 10.507, 2.849], [8.193, 5.476, 4.598], [1.566, 4.192, 5.954], [5.764, 4.449, 9.89], [9.66, 4.41, 2.297], [0.843, 3.254, 9.882], [0.608, 1.972, 1.699], [7.809, 2.66, 8.76], [2.116, 6.645, 8.049], [4.457, 5.185, 1.783], [3.739, 5.525, 5.394], [9.892, 0.519, 5.751], [5.113, 8.467, 2.334], [7.302, 4.242, 1.628], [1.258, 9.576, 7.241], [6.267, 4.028, 3.905], [0.683, 8.527, 1.971], [6.51, 1.768, 0.579], [9.913, 3.347, 4.801]], "Ta": [[0.448, 3.809, 1.184], [3.929, 5.783, 0.118], [7.152, 3.312, 10.498], [2.414, 4.772, 4.218]], "Zr": [[0.706, 2.141, 5.912], [6.275, 9.029, 6.813], [2.851, 1.886, 2.559], [9.809, 5.14, 5.938], [8.483, 9.3, 9.436], [3.191, 5.15, 7.359]]}}, "structure_relaxed_by_dft": {"cubic_cell_side_angstrom": 10.588, "positions_angstrom": {"Al": [[6.017, 5.202, 2.588], [9.428, 8.955, 1.682], [5.57, 8.49, 0.557], [1.045, 10.296, 3.397], [5.083, 9.929, 3.439], [4.167, 7.444, 3.497], [0.842, 10.544, 8.691], [9.561, 1.217, 1.395]], "Hf": [[2.114, 9.196, 0.565], [8.339, 0.116, 4.071], [0.505, 6.89, 9.177], [10.049, 8.957, 6.43], [4.878, 1.915, 7.006], [9.654, 3.707, 8.963], [2.929, 9.635, 6.058], [8.724, 5.926, 1.201], [6.182, 5.276, 5.648], [0.544, 7.347, 3.755], [4.893, 0.695, 0.246], [7.483, 7.671, 3.769], [8.149, 3.349, 3.712], [8.303, 1.268, 7.12], [2.599, 2.332, 9.29], [6.727, 6.024, 8.663]], "O": [[1.222, 9.082, 4.69], [3.327, 3.143, 4.075], [7.002, 6.629, 1.957], [0.069, 5.549, 0.198], [5.56, 6.449, 3.884], [5.395, 6.949, 10.286], [6.746, 7.424, 5.74], [9.171, 2.78, 0.302], [8.215, 9.724, 7.054], [6.461, 9.801, 4.565], [4.296, 8.912, 7.208], [5.109, 5.833, 7.529], [9.334, 10.325, 0.464], [10.361, 5.311, 8.007], [9.722, 2.887, 7.162], [0.808, 8.858, 9.693], [6.367, 0.598, 7.308], [1.503, 1.215, 4.232], [3.328, 3.141, 7.55], [6.961, 7.992, 8.48], [4.69, 0.759, 2.495], [1.994, 4.131, 2.209], [1.379, 1.504, 7.747], [9.661, 0.296, 8.566], [5.861, 3.472, 6.46], [3.752, 0.782, 5.82], [9.664, 7.939, 8.174], [1.964, 0.42, 9.993], [10.492, 7.044, 5.752], [4.469, 1.387, 8.998], [2.657, 7.083, 0.337], [6.587, 9.747, 10.454], [3.461, 2.192, 0.653], [7.733, 1.792, 5.147], [2.302, 10.458, 2.188], [4.083, 9.423, 0.166], [0.567, 5.39, 4.066], [7.807, 9.269, 2.511], [3.92, 8.941, 4.401], [2.577, 6.705, 3.417], [3.068, 4.554, 9.56], [8.35, 1.667, 2.635], [8.969, 7.79, 0.238], [7.799, 5.315, 7.103], [8.223, 5.097, 9.871], [9.01, 8.79, 4.682], [9.352, 7.174, 2.743], [10.006, 10.479, 2.828], [8.171, 5.456, 4.574], [1.551, 4.207, 5.961], [5.719, 4.449, 9.896], [9.629, 4.385, 2.302], [0.836, 3.24, 9.877], [0.614, 1.964, 1.696], [7.777, 2.64, 8.753], [2.094, 6.65, 8.047], [4.435, 5.169, 1.803], [3.766, 5.49, 5.396], [9.874, 0.528, 5.722], [5.103, 8.475, 2.311], [7.274, 4.217, 1.649], [1.26, 9.572, 7.228], [6.229, 4.023, 3.921], [0.69, 8.511, 1.969], [6.495, 1.756, 0.608], [9.891, 3.332, 4.795]], "Ta": [[0.456, 3.809, 1.195], [3.958, 5.742, 0.112], [7.121, 3.299, 10.488], [2.412, 4.78, 4.218]], "Zr": [[0.7, 2.139, 5.876], [6.251, 9.024, 6.804], [2.849, 1.877, 2.568], [9.774, 5.131, 5.948], [8.472, 9.287, 9.42], [3.161, 5.147, 7.354]]}}, "run_times": ["melt and quench on the learned potential PET-MAD-S 1.6 (with VASP's single points, to correct its pressure), 6 runs (97 to 102 atoms): 4,294 to 6,239 s each on 4 vCPUs (AMD EPYC).", "r²SCAN+rVV10 relaxation in VASP, 6 runs (97 to 102 atoms): 342 to 574 s each on 16 vCPUs (AMD EPYC, Intel Xeon).", "r²SCAN response to a field in VASP, 4 runs (97 to 102 atoms): 851 to 2,291 s each on 16 vCPUs (AMD EPYC, Intel Xeon).", "r²SCAN+rVV10 force constants in VASP, 4 runs (97 to 102 atoms): 632 to 938 s each on 16 vCPUs (AMD EPYC, Intel Xeon).", "r²SCAN+rVV10 elastic constants in VASP, 6 runs (97 to 102 atoms): 761 to 1,141 s each on 16 vCPUs (AMD EPYC, Intel Xeon).", "HSE06 levels in VASP, 4 runs (97 to 102 atoms): 200 to 275 s each on 16 vCPUs (AMD EPYC, Intel Xeon).", "r²SCAN optical spectrum in VASP, 4 runs (97 to 102 atoms): 681 to 778 s each on 16 vCPUs (AMD EPYC)."]}